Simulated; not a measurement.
{"step": "Ir(acac)3* → Ir(CH3C(O)CC(CH3)O)(acac)2* + H*", "covered_by": "C2H5*, 5 in the cell, or 3.1 a nm²", "abbreviations": {"acac": "acetylacetonate, C5H7O2"}, "face": "Ir(111)", "about": "Part of a network of reactions for the thermal atomic layer deposition of Ir on itself. The slab was cut from the crystal at rev-vdW-DF2's lattice (a = 3.859 Å), and is 11.1 Å thick, with its lowest 67% of atoms held. In rev-vdW-DF2's tests of this slab with Cl, CO and an adatom, a finer k-mesh than the energies' moved an energy of adsorption by up to 0.02 eV (1.0%), a wider cell (where the site was the same) by 0.05 eV (2.3%), and more held layers by 0.06 eV (2.9%), where the percentages are of those energies' mean size.", "method": "Plane-wave PAW DFT in our DFT code. rev-vdW-DF2 made the structures and vibrations, from starts that learned potentials proposed, and r²SCAN+rVV10, optB88-vdW and RPBE are single points on those structures. optB88-vdW is close kin to rev-vdW-DF2, so their agreement shows little. RPBE has no dispersion, so it binds large fragments too weakly, to the slab and to each other. A star marks what is adsorbed. Energies are electronic, with no zero-point energy unless they say so. PET-MAD ran with D3 dispersion. The slab is Ir150, with its lowest 100 atoms held, in a cell of 1.61 nm² by 32.5 Å, with a dipole correction. Its k-mesh is 2×2 shifted for structures and 3×3 shifted for energies, which are extrapolated from a Gaussian smearing of 0.2 eV. Each energy had a search for lower electronic states. rev-vdW-DF2's also tested for a magnet, and the other methods have spin only where it found one. In a bond or a structure the slab's atoms are marked (s) and the layer's (l), and z is from the slab's highest atom under the layer alone. Atoms count as bonded within 1.22 times the sum of their covalent radii plus 0.1 Å, and hollows of different stacking aren't told apart. Wavenumbers are with the slab held still, so by the reduced mass the stretch of a bond to one of its atoms is too low, by up to about half where that atom is much the lighter. The layer is held still too, so the stretch of a heavy atom's bond to one of its light atoms can be several times too low. The layer's copies are spectators, and whatever the equation names is added to them. Every structure has that same count, which stay whole on the slab but are arranged anew, and its energy is taken against the layer alone, as its own search arranged it, which needn't be the lowest way. What is added can squeeze the spectators into the rest of a small cell, which can cost more than on a wide face at this coverage. Only a metal atom that is added, bare or in a complex, may bond to spectators, and not if one of its ligands is their like. Any other bond to one counts as another species, and so as another step. Whether such a layer would form, or last at a process's temperature, isn't tested here. Each reactant and product is at its lowest found, in a cell of its own with the whole layer. But Ir(acac)3* was sought by landing the free molecule, so a lower form may lie behind a barrier. A path may pass through such a form, and the values still count from the given one.", "the_layer_alone_in_rev-vdW-DF2": {"copies_by_their_bonds": {"C to 1 Ir": 5}}, "search": "The learned potential PET-MAD began 18 scans and 40 guesses with the bonds half made, tried tops in 64 further arrangements of the spectators, and refined the lowest. DFT tried 2 of its lowest paths, and a lower one may exist. Moves between sites, of the spectators too, are taken to be faster than the step.", "known_errors": ["Against 15 barriers of small molecules on Ru, Rh, Ir and NiAl, derived from measurements (three are those of functionals that match molecular beams, one of them RPBE), the mean absolute error was 0.41 eV (46% of the mean size) in rev-vdW-DF2, 0.50 (55%) in r²SCAN+rVV10, 0.35 (39%) in optB88-vdW and 0.16 (18%) in RPBE. On average rev-vdW-DF2 put the 7 from the gas 0.56 eV (77%) too low, the 5 splittings on the surface 0.29 eV (31%) too low and the 3 recombinations 0.28 eV (22%) too high. In rev-vdW-DF2, 29 differences between them of over 0.2 eV (0.87 on average) were 58% off, and 86% had the right sign. So rev-vdW-DF2 missed our pass mark (0.2 eV and 25%, with differences under 50% off and 85% right in sign). RPBE met it. Trends between faces are barely tested. No measured case had a halogen, a precursor or a large ligand, or was on Mo or a silicide.", "In all 26 whole reactions that were checked against tabulated enthalpies (of metal halides, carbonyls and RuO₄), all four methods put the way from the gaseous precursor to the film too far uphill, by a mean 1.6 to 1.9 eV a molecule (47% to 57% of the mean size). Their spread doesn't show this error, and how it's shared among the steps is unknown.", "That check is of clean faces. Among spectators only two values were checked, water's binding among O on Ru and CO's barrier to burning among O on Rh (with 0.44 of a layer, against the measured 0.5), and the mean absolute error was 0.18 eV (20% of the mean size) in rev-vdW-DF2, 0.33 (37%) in r²SCAN+rVV10, 0.18 (21%) in optB88-vdW and 0.27 (30%) in RPBE. These are too few for a pass.", "A lower arrangement may exist. A fragment that is no step's reactant has seldom had such a start.", "Of 161 random states and tops on covered faces, a search twice as long from another seed found one lower by over 0.1 eV for 29 (18%), by 1.12 eV at most, and only a higher one for 25. It found one for 1 of the 2 that had none.", "In 14 random cases with no spin in the narrower cells, VASP's r²SCAN+rVV10 gave the saddles' heights over their two ends within 0.008 eV of this program's on average (1.0% of their mean size), and 0.04 eV at worst."], "outcome": "The top is a saddle that was converged on DFT's forces, with a negative curvature along its mode. DFT relaxations from its two sides gave the structures before and after it. Those could stop at 0.05 eV/Å, so either may be a shelf and no true minimum.", "top_above_the_reactants_eV": {"covered": {"rev-vdW-DF2": 0.71, "r²SCAN+rVV10": 0.61, "optB88-vdW": 0.9, "RPBE": 1.39, "range": "0.78 eV, 86% of their mean size (0.29 eV without RPBE)"}, "clean": {"rev-vdW-DF2": 0.5, "r²SCAN+rVV10": 0.5, "optB88-vdW": 0.57, "RPBE": 0.55}}, "top_above_the_free_molecule_eV": {"covered": {"rev-vdW-DF2": -0.61, "r²SCAN+rVV10": -1.45, "optB88-vdW": -0.65, "RPBE": 4.44, "range": "5.89 eV, 330% of their mean size (0.84 eV without RPBE)", "signs": "differ, but only by RPBE's"}, "clean": {"rev-vdW-DF2": -1.72, "r²SCAN+rVV10": -2.56, "optB88-vdW": -1.65, "RPBE": 2.08}}, "rise_of_the_top_from_the_clean_face_eV": {"rev-vdW-DF2": 1.12, "r²SCAN+rVV10": 1.11, "optB88-vdW": 1.0, "RPBE": 2.37, "range": "1.37 eV, 98% of their mean size (0.12 eV without RPBE)", "signs": "agree"}, "rates": {"about": "By transition-state theory, at kT/h over the highest in free energy of the top and the two sides, with no tunnelling, diffusion or count of equivalent paths. Where two fragments meet, a constant is per site, and is to be multiplied by both coverages. The adsorbate's atoms vibrate harmonically on a rigid slab, with imaginary modes and those under 50 cm⁻¹ raised to that, which understates the entropy of what is loosely bound. They leave out the layer's own vibrations and the entropy of its arrangements. The products apart have no energy here, so no rise to them is counted.", "°C": [200, 300, 400], "forward": {"rev-vdW-DF2_zero_point_change_to_the_top_eV": -0.15, "rev-vdW-DF2_prefactor_over_the_top_at_300_°C_per_s": "1.4e+12", "log10_rate_constant_per_s": {"rev-vdW-DF2": [6.1, 7.2, 8.0], "r²SCAN+rVV10": [7.2, 8.1, 8.8], "optB88-vdW": [4.1, 5.5, 6.6], "RPBE": [-1.1, 1.2, 2.9], "range": [8.3, 6.9, 5.9], "range_without_RPBE": [3.1, 2.6, 2.2]}}, "from_the_gas": {"about": "Of an ideal gas that is trapped at every collision, and then either leaves or takes this step, on 15 sites a nm². It assumes a free way to where the path begins, which may be a ready hole in the layer, so the real chance may be orders of magnitude lower.", "collisions_per_site_and_s_at_10_Pa": [3600.0, 3300.0, 3100.0], "log10_chance_per_collision_if_the_way_in_is_free": {"rev-vdW-DF2": [-2.6, -3.9, -4.8], "r²SCAN+rVV10": [0.0, 0.0, 0.0], "optB88-vdW": [-2.1, -3.5, -4.4], "RPBE": [-56.3, -48.3, -42.6], "range": [56.3, 48.3, 42.6], "range_without_RPBE": [2.6, 3.9, 4.8]}}}, "in_rev-vdW-DF2": {"apart": {"Ir(acac)3*": "C to 1 Ir (×3); O to 1 Ir (×2)"}, "along_the_path": {"before": {"eV_against_the_top_on_the_structures_mesh": -0.43, "parting_C8–H9_Å": 1.12, "bonded": "C to 1 Ir (×4); O to 1 Ir (×2)"}, "top": {"eV_against_the_top_on_the_structures_mesh": 0.0, "parting_C8–H9_Å": 1.55, "bonded": "C to 2 Ir; H to 1 Ir; C to 1 Ir (×3); O to 1 Ir (×2)"}, "after": {"eV_against_the_top_on_the_structures_mesh": -0.4, "parting_C8–H9_Å": 2.81, "bonded": "C to 2 Ir; H to 2 Ir; C to 1 Ir (×3); O to 1 Ir (×2)"}}, "at_the_top": {"bonds_to_the_slab_Å": {"C8–Ir(s)": [2.08, 2.28], "H9–Ir(s)": [1.65], "C10–Ir(s)": [2.09], "O15–Ir(s)": [2.17], "C36–Ir(s)": [2.15], "C38–Ir(s)": [2.21], "O43–Ir(s)": [2.08]}, "own_bonds_Å": {"C2–C6": 1.49, "Ir1–O7": 2.02, "C6–O7": 1.27, "C6–C8": 1.47, "C8–C10": 1.53, "C10–C11": 1.52, "Ir1–O15": 2.07, "C10–O15": 1.45, "C16–C20": 1.51, "Ir1–O21": 2.01, "C20–O21": 1.29, "C20–C22": 1.4, "C22–C24": 1.4, "C24–C25": 1.5, "Ir1–O29": 2.02, "C24–O29": 1.28, "C30–C34": 1.5, "Ir1–O35": 2.0, "C34–O35": 1.27, "C34–C36": 1.45, "C36–C38": 1.51, "C38–C39": 1.52, "Ir1–O43": 2.1, "C38–O43": 1.46}, "bader_charge_e": -0.59, "bader_charges_e": {"Ir1": 1.55, "C2": 0.0, "C6": 0.78, "O7": -1.06, "C8": -0.2, "C10": 0.35, "C11": 0.03, "O15": -0.92, "C16": 0.03, "C20": 0.72, "O21": -1.04, "C22": -0.05, "C24": 0.74, "C25": 0.02, "O29": -1.05, "C30": 0.0, "C34": 0.77, "O35": -1.06, "C36": -0.1, "C38": 0.34, "C39": 0.03, "O43": -0.94}, "work_function_eV": {"the_layer_alone": 4.84, "with_it": 3.67}, "wavenumbers_cm-1": "737i 30 49 50 69 74 75 85 92 94 121 140 158 170 175 199 206 208 214 218 228 237 245 247 256 265 276 286 291 299 311 327 331 339 351 396 414 430 457 465 469 471 509 527 539 552 605 622 628 637 638 640 652 686 693 707 750 760 771 830 847 915 917 928 944 953 976 978 987 1003 1005 1014 1016 1017 1019 1020 1052 1056 1110 1134 1183 1187 1243 1264 1318 1329 1336 1344 1346 1348 1350 1383 1385 1396 1400 1405 1411 1418 1418 1420 1422 1425 1428 1453 1465 1512 1518 1530 1979 2842 2892 2903 2940 2950 2953 2956 2956 2958 3003 3004 3007 3035 3042 3053 3054 3068 3076 3109 3122", "to_the_nearest_spectators_Å": ["H42–H(l) 1.73", "H41–H(l) 1.97", "H33–H(l) 2.02"], "structure_Å": "Ir1 0.00 0.00 3.30; C2 -0.46 4.27 3.17; H3 -0.74 4.94 2.34; H4 0.44 4.70 3.63; H5 -1.26 4.21 3.92; C6 -0.11 2.90 2.67; O7 -0.59 1.93 3.34; C8 0.84 2.68 1.58; H9 1.53 4.08 1.65; C10 1.99 1.71 1.80; C11 2.96 2.10 2.91; H12 2.43 2.26 3.86; H13 3.70 1.30 3.06; H14 3.48 3.02 2.63; O15 1.53 0.34 1.95; C16 2.17 1.05 6.83; H17 1.88 1.14 7.88; H18 2.95 0.27 6.73; H19 2.61 2.00 6.49; C20 1.00 0.70 5.95; O21 1.32 0.54 4.71; C22 -0.29 0.59 6.50; H23 -0.39 0.82 7.56; C24 -1.46 0.21 5.82; C25 -2.78 0.20 6.54; H26 -3.44 0.96 6.08; H27 -3.27 -0.77 6.40; H28 -2.68 0.42 7.60; O29 -1.53 -0.17 4.60; C30 1.40 -4.06 3.26; H31 2.36 -3.73 3.69; H32 0.86 -4.68 3.99; H33 1.59 -4.67 2.36; C34 0.55 -2.88 2.90; O35 0.80 -1.82 3.53; C36 -0.55 -3.07 1.96; H37 -0.86 -4.14 2.05; C38 -1.77 -2.19 2.01; C39 -2.60 -2.47 3.25; H40 -1.97 -2.31 4.14; H41 -3.47 -1.82 3.33; H42 -2.92 -3.51 3.25; O43 -1.39 -0.78 1.93; Ir(s) -0.06 1.97 -0.15; Ir(s) 1.36 4.26 0.02; Ir(s) 2.78 1.89 -0.13; Ir(s) 1.39 -0.41 -0.09; Ir(s) 0.06 -2.84 -0.09; Ir(s) -2.69 -2.71 0.06; Ir(s) -1.37 -0.38 -0.11; H(l) -2.99 -5.02 2.40; H(l) -3.43 -0.05 2.47; H(l) 2.13 -6.61 2.44"}}, "notes": ["In RPBE the reactant lies above the free molecule at this structure, so barriers and rates from that state mean little there."], "doubts": ["The barrier to getting through the layer from the gas has no estimate here, and may be what limits this step."], "run_times": ["a search for a fragment's layers with the learned potential PET-MAD (262 atoms): 10,130 s on 16 vCPUs (Intel Xeon).", "anneals by molecular dynamics, and relaxations with a learned potential, and not DFT (185 atoms): 77 s on one shared H100.", "relaxations with a learned potential, and not DFT (185 atoms): 1 s on one shared H100.", "rev-vdW-DF2 relaxation of a slab in our DFT code, 4 runs (185 atoms): 220 to 486 s each on 16 vCPUs (AMD EPYC, Intel Xeon).", "a run of our DFT code that needed more memory, 2 runs (185 atoms): 245 to 350 s each on 16 vCPUs (AMD EPYC).", "rev-vdW-DF2 single point on a slab in our DFT code, with a search for lower electronic states, 3 runs (185 to 228 atoms): 837 to 1,598 s each on 32 vCPUs (AMD EPYC, Intel Xeon).", "a search for a fragment's poses with the learned potential PET-MAD (193 atoms): 1,381 s on 16 vCPUs (AMD EPYC).", "a search for a step's saddles with the learned potential PET-MAD, 2 runs (193 to 228 atoms): 2,074 to 2,778 s each on 16 vCPUs (AMD EPYC).", "a search for a fragment's poses among spectators with the learned potential PET-MAD (228 atoms): 2,877 s on 16 vCPUs (Intel Xeon).", "rev-vdW-DF2 search for a saddle and its ends in our DFT code, with the learned potential PET-MAD choosing the steps (228 atoms): 3,013 s on 32 vCPUs (Intel Xeon).", "r²SCAN+rVV10 single point on a slab in our DFT code, with a search for lower electronic states (185 atoms): 792 s on 16 vCPUs (AMD EPYC).", "optB88-vdW single point on a slab in our DFT code, with a search for lower electronic states (185 atoms): 257 s on 16 vCPUs (AMD EPYC).", "RPBE single point on a slab in our DFT code, with a search for lower electronic states (185 atoms): 194 s on 16 vCPUs (AMD EPYC).", "rev-vdW-DF2 single point on a slab in our DFT code, with a search for lower electronic states (185 atoms): 128 s on 16 vCPUs (AMD EPYC).", "r²SCAN+rVV10 single point on a slab in our DFT code, with a search for lower electronic states (228 atoms): 463 s on 32 vCPUs (AMD EPYC).", "optB88-vdW single point on a slab in our DFT code, with a search for lower electronic states (228 atoms): 140 s on 32 vCPUs (AMD EPYC).", "RPBE single point on a slab in our DFT code, with a search for lower electronic states (228 atoms): 265 s on 32 vCPUs (Intel Xeon).", "rev-vdW-DF2 force constants of an adsorbate by finite differences in our DFT code, 8 runs (228 atoms): 2,018 to 3,608 s each on 16 vCPUs (AMD EPYC, Intel Xeon)."]}